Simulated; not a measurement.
{"formula": "CaAuSi", "space_group": "Imm2", "property": "optical response and colour of a metal", "method": {"name": "r²SCAN", "program": "dft", "known_error": "In our tests on 21 metals, its reflectance near 633 nm missed the measured one by 4 percentage points in the median, but by 19 to 28 in copper, TiN and AuAl₂, and in an earlier test by 38 in VN."}, "notes": ["The spectrum is that of independent particles, without local fields or spin–orbit coupling. The free electrons' damping isn't calculated, but taken as 0.1 eV. The transitions between bands are smeared by 0.1 eV, and their lifetimes, which would smooth peaks and dips, are left out.", "A reflectance is a flat surface's at normal incidence, and the colour is that of its mirror reflection in daylight. They and ε are means over polarisations. The film is free-standing and has that mean ε, and the sunlight is AM1.5G. The sphere is far smaller than the wavelength, and a value for a range is a mean over photon energy. The dip is the lowest clear local minimum from 390 to 750 nm, and its place is only rough.", "r²SCAN puts the filled d bands of Au too high, so any transitions from them begin too low, in a true metal by some tenths of an eV.", "The lowest plasmon is taken as the first energy at which ε₁ rises through zero with an ε₂ under 2, or under 5 if that zero is sharp. The strongest peak of energy loss can lie far higher. Over 8 eV ε₁ often grazes zero, so the plasmon can be many eV wide, and another zero could have counted. Its energy hasn't been tested against measurement."], "values": {"unscreened_plasma_energy_of_free_electrons_eV": 3.74, "least_unscreened_plasma_energy_over_polarisations_eV": 3.53, "polarisation_of_plasmon_and_onset": "none, as they are those of the mean ε", "lowest_plasmon_eV": 13.19, "interband_onset_eV": null, "reflectance_percent": {"450 nm": 42, "550 nm": 46, "633 nm": 42, "650 nm": 42}, "permittivity_at_633_nm": {"ε1": 9.6, "ε2": 14}, "dip_in_reflectance": {"wavelength_nm": 460, "reflectance_percent": 41}, "interband_ε2": {"0.5 eV": 14, "0.75 eV": 18, "1 eV": 17, "1.25 eV": 13, "1.5 eV": 10, "2 eV": 14, "3 eV": 16, "5 eV": 6.8}, "colour_CIELAB": {"L*": 73, "a*": -4, "b*": 2, "C*": 5}, "sunlight_absorbed_by_an_opaque_piece_percent": 54, "daylight_through_a_10_nm_film_percent": 27, "width_of_hyperbolic_range_eV": 0.0, "absorption_of_a_small_sphere_in_water_um2_per_um3": {"400 to 700 nm": 12, "700 to 1350 nm": 7.3}, "mean_interband_ε2_from_800_to_2500_nm": 15}, "structure": {"cell": {"a": 4.445, "b": 7.085, "c": 7.632}, "sites": [["Ca", "2a", 0, 0, 0], ["Ca", "2b", 0, 0.5, 0.0755], ["Au", "4d", 0, 0.2221, 0.3745], ["Si", "4d", 0, 0.3207, 0.7071]], "relaxed_in": "r²SCAN", "starting_structure": "a calculated one from the Open Quantum Materials Database"}, "ground_state": {"method": "r²SCAN", "program": "dft", "energy_above_hull_meV_per_atom": 0, "magnetic_order": "none"}, "notes_on_the_results": {"notes": ["The free electrons' plasma energy is 3.74 eV (3.8 along a, 3.9 along b and 3.5 along c). The mean ε₁ first rises through zero at 0.88 eV, but with an ε₂ of 20 that is too damped to count as a plasmon. The lowest zero that is sharp, or has little loss, is the plasmon at 13.19 eV.", "Up to 8 eV, the mean ε₂ of the transitions between bands has local peaks of 18 at 0.8 eV, 18 at 2.3 eV and 16 at 3.1 eV. It is already over 1 at 0.3 eV, the lowest energy that is looked at, so no onset is given. A clear window, in which it stays under 1 just above the plasmon, is looked for only where the plasmon lies under 5 eV.", "At 633 nm, depending on the polarisation, it reflects 43% along a, 40% along b and 43% along c, a contrast of 3 points.", "Between 0.5 and 5 eV, a small sphere of it in water absorbs with its most prominent peak at 1.37 eV, where its cross-section for each volume is 8.9 μm² per μm³ and ε is 0.75 + 10i for the polarisation that absorbs most. By 5 eV that cross-section has risen further, to 79. The sphere's plasmon needs ε₁ near −3.5 and a small ε₂.", "From 0.66 eV to 1.35 eV, ε₁ is negative for one polarisation and positive for another, and that is the widest of several such stretches. But to count as hyperbolic it has to be larger in size than ε₂ in both, and no such range is 0.05 eV wide. Within that stretch it comes nearest at 1.20 eV, where ε is −4.7 + 16i along a, 5.4 + 7.6i along b and 3.3 + 22i along c."]}, "run_times": {"this_property": ["r²SCAN single point with independent-particle optics (6 atoms, 540 k-points, 46 empty bands): 15 min on 4 vCPUs (AMD EPYC)."]}}